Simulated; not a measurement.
{"formula": "Sc8Ni2In", "space_group": "C2/m", "property": "magnetic ground state among collinear orders", "method": {"name": "r²SCAN", "program": "dft", "known_error": "On metals with no moment on V to Ni or in an f shell in our tests, it told rightly whether a magnet has a net moment or is an antiferromagnet in 4 of 7, gave moments to 7 of 18 that have no magnetic order, and made weak magnets' moments several times too large. Its competing phases and elements may have used any of our builds. Put on one zero, their energies agreed within 0.13 meV per atom in nine of ten, but about one magnetic run in fifty ended in another state."}, "notes": ["The moments are spins alone, and a site's is that within a sphere whose radius is about 0.4 of its atom's shortest bond.", "A label such as Sc1 counts that element's sites, in the structure's order.", "The polarisation is averaged over about 0.1 eV.", "r²SCAN can give a metal moments that are too large, or that the real one lacks, and can choose the wrong order."], "caution": "Some of these results are doubtful; see the notes after them.", "values": {"magnetic_order": "ferromagnetic", "kind_of_order_is_decided_in_this_method": true, "net_moment_μB_per_formula_unit": 3.04, "magnetisation_T": 0.15, "site_moments_μB": {"Sc1": 0.08, "Sc2": 0.19, "Sc3": 0.24, "Ni": 0.08, "In": -0.04}, "spin_polarisation_at_fermi_level_percent": 49, "list_of_orders": [{"order": "parallel spins", "energy_meV_per_magnetic_atom": 0}, {"order": "spins opposed in none of the Sc2–Sc2 pairs at 2.96 Å, none at 3.04 Å, all of the Sc3–Sc3 pairs at 3.26 Å and all of the Sc2–Sc2 pairs at 6.74 Å", "energy_meV_per_magnetic_atom": 5.1}, {"order": "spins opposed in all of the Sc2–Sc2 pairs at 2.96 Å, none at 3.04 Å, none of the Sc3–Sc3 pairs at 3.26 Å and all of the Sc2–Sc2 pairs at 6.74 Å", "energy_meV_per_magnetic_atom": 7.9}]}, "structure": {"cell": {"a": 8.295, "b": 12.425, "c": 4.749, "beta": 102.92}, "sites": [["Sc", "4g", 0, 0.252, 0], ["Sc", "4i", 0.3865, 0, 0.1999], ["Sc", "8j", 0.1966, 0.1291, 0.5767], ["Ni", "4h", 0, 0.316, 0.5], ["In", "2a", 0, 0, 0]], "relaxed_in": "r²SCAN", "starting_structure": "a calculated one from the Alexandria database"}, "ground_state": {"method": "r²SCAN", "program": "dft", "energy_above_hull_meV_per_atom": 92}, "notes_on_the_results": {"notes": ["By their coarse meshes of k-points, the list's energies can be several meV off.", "This is the lowest state found from 18 collinear starts. The list's distances and energies, per magnetic atom, are from rougher runs with fewer k-points, on the structure relaxed from parallel spins. With the full k-points, and relaxed only where that promised a gain, the best other state lies 5.4 meV per magnetic atom higher. The list leaves out further states, from +7.9 up. The atoms that count as magnetic here are 3/4 of the Sc."]}}